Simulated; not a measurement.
{"property": "core-level binding energies and their shifts (XPS)", "surface": "bare Co(0001)", "species": "What this step leaves on the surface.", "step": "Dissociative adsorption, on bare Co(0001): WF₆ dissociates at its bond to F", "equation": "WF₆ → WF₅* + F*", "notation": "A star marks what is bound to the surface.", "molecules": ["WF₆, tungsten hexafluoride"], "structure_from": "r²SCAN+rVV10 in our DFT code relaxed it, after a search with a learned potential. In that functional the step's energy is -1.27 eV, where a negative one is downhill. That doesn't show that the step occurs, and the product may have lower forms.", "series": ["Core levels after a step on several surfaces: WF₆ dissociates at its bond to F, changing the surface", "Core levels after a step on bare Co(0001): MF₆ dissociates at its bond to F, changing the central atom M", "Core levels after a step on bare Co(0001): WL₆ dissociates at its bond to L, changing the ligand L", "Core levels after a step on bare Co(0001): WF₆ loses one F after another, the first as it arrives from the gas, changing the number of ligands already lost"], "slab": "The slab was cut from the bulk crystal, with 4 atomic layers. The lowest 2 are held at the bulk's places. Here its cell has 64 Co, W and 6 F in all, on 0.84 nm², which makes 1.19 of the added species per nm².", "definition": "A binding energy is the energy that takes one electron out of that atom's core shell, with the other electrons relaxed and the nuclei held, as in the main line of an X-ray photoelectron spectrum (XPS). It counts from the Fermi level. For a shift from a gas, the clean face's work function is added. A shift is this line less the other, so that a positive one is a higher binding energy. Its initial-state part is the change in the depth of the shell's Kohn–Sham level without a hole, and its final-state part is the rest, which is negative where the hole is better screened. Satellites, multiplets and vibrations are left out.", "method": "Plane-wave PAW DFT in VASP 6.6.1, in r²SCAN, RPBE and PBEsol, all on that one structure, with a cutoff of 450 eV, real-space projectors, Gaussian smearing of 0.15 eV, a shifted 3×3 mesh, and the Coulomb kernel cut off across the vacuum. The PAW files are Co, W_sv_GW and F. Each energy is the difference of two self-consistent total energies, with and without the hole (ΔSCF). The hole is spherical and has no spin, and the rest of the core is frozen. The runs are spin-polarised, with a free moment. The electron goes to the Fermi level. Our own classical correction, for a charge and its mirror image with the calculated dipole, takes out the repulsion of the hole's periodic images. Charges are Bader's, from critic2, and count the hole's own. They're only a rough guide to a shift, since a hole makes its atom's basin swell, and the border between two atoms of one element moves easily. So a species' gain of Bader electrons overstates what the hole draws from the slab, most of all where its atom is bonded to the surface. A bond here is a distance within about 0.4 Å of the sum of two covalent radii.", "scale": "The calculation gives only differences, so each functional is made to match one measured line of each element, which no shift depends on: W 4f7/2 at 31.4 eV from the Fermi level in tungsten (as given by the X-Ray Data Booklet); F 1s at 694.31 eV in HF gas (as given by Beach, 1985); Co 2p3/2 at 778.06 eV from the Fermi level in CoTe₂ (as given by Shelke et al., 2025).", "known_errors": "Our lab check was on faces of metals, clean and with atoms or small molecules. r²SCAN missed 19 measured shifts of the substrate's own top atoms by 0.07 eV on average, or 20% of their mean size (RPBE by 0.06 eV and PBEsol by 0.06 eV), and by 0.1 at most, and had the right sign in 15 of the 15 of 0.2 eV or more. It missed 34 binding energies by 0.20 eV on average, or 0.05% (RPBE by 0.26 eV and PBEsol by 0.27 eV), and by 0.7 at most. In a change of those from one species or surface to another it missed by 0.29 eV, or 23% of the changes' mean size. That met our own marks. It had no case like this one, with such a species on this sort of substrate, so these values' errors may be larger. A transition metal's own line in a compound is less sure: r²SCAN missed 6 measured shifts of Ti, Cr, Fe and Co between gases by 0.45 eV on average, or 18% (HSE06 by 0.30 eV). The scale of W and Co is set in a metallic crystal, and carries over to other materials less well. On such scales r²SCAN's binding energies of gases were off from measurements by -0.1 to +0.1 eV for Sn, -1.2 to -0.3 eV for Ti, -1.1 to -0.3 eV for Cr, +0.3 to +0.4 eV for Fe and +0.2 to +0.9 eV for Co (at most 0.3%), and no other element was tested. A distance between such a line and another element's has that error too, and shifts between like compounds should be surer. On the molecules by which we chose the PAW files, r²SCAN's shifts differed on average from those of all-electron PySCF, whose whole core relaxes, by 0.07 eV for W (1%; 4 molecules; 0.03 eV in the final-state part alone), 0.03 eV for F (3%; 8 molecules; 0.01 eV in the final-state part alone) and 0.04 eV for Co (5%; 2 molecules; 0.17 eV in the final-state part alone). In tests on Al, Cu or Ru, a line moved by 0.02 eV on average and 0.07 at most with the holes twice as far apart, at the same coverage (6 holes, in PBEsol); by 0.01 eV on average and 0.02 at most with a finer k-mesh (6 holes, in PBEsol); by 0.04 eV on average and 0.14 at most with a cutoff of 600 eV and exact projectors (6 holes, in r²SCAN). At the top of a tall species the holes' distance moved one by 0.11 eV. No thicker slab of a metal was tested. No shift of a surface species from a free molecule was checked against measurements, and such a one also has the error of the face's vacuum level. The lines are for this coverage, and include the field of the species in the other cells. In three PBEsol tests outside metals, a quarter of the coverage moved a line by 0.14 to 0.37 eV, or 14 to 27% of the species' change to the vacuum level. A line also depends on its structure: bonds 0.02 Å shorter moved one molecule's Hf 4f by 0.22 eV.", "substrate": {"about": "Its own lines are of a hole in a supercell of 36 atoms of the bulk crystal, at the slab's calculated lattice. The scales' crystals have lattices of their own, so even a pure metal's line can differ a little from the one that sets its scale.", "binding_energy_eV": {"Co 2p3/2": {"r²SCAN": 778.42, "RPBE": 778.29, "PBEsol": 778.35}}, "clean_face's_work_function_eV": {"r²SCAN": 5.01, "RPBE": 4.78, "PBEsol": 5.1}, "work_function_with_the_species_in_r²SCAN_eV": 5.59}, "lines": [{"line": "W 4f7/2", "atom": "W1", "which_is": "W in F5W, bonded to 5 F, and to Co of the surface", "atoms_like_it_with_itself": 1, "bond_lengths_ang": {"F": [1.85, 1.94, 1.95, 2.01, 2.01], "surface Co": [2.24]}, "height_over_the_clean_face's_outermost_heavy_atom_ang": 2.1, "doubt": "The atom has a moment, so its measured line is split by the hole's spin, and this is only about the mean of those parts. ", "binding_energy_eV": {"r²SCAN": 33.57, "RPBE": 33.64, "PBEsol": 33.66}, "shifts": [{"from": "free WF6's W bonded to 6 F", "eV": {"r²SCAN": -7.29, "RPBE": -6.75, "PBEsol": -6.42}, "initial-state_part_in_r²SCAN_eV": -2.76, "final-state_part_in_r²SCAN_eV": -4.53}], "in_r²SCAN": {"bader_charge_without_and_with_the_hole_e": [2.37, 1.97], "species'_gain_of_bader_electrons_with_the_hole": 1.24, "moment_without_and_with_the_hole_muB": [-0.36, 0.63], "correction_for_the_hole's_images_already_included_eV": 0.0}}, {"line": "F 1s", "atom": "F2", "which_is": "F, bonded to 3 Co of the surface", "atoms_like_it_with_itself": 1, "bond_lengths_ang": {"surface Co": [2.01, 2.03, 2.03]}, "height_over_the_clean_face's_outermost_heavy_atom_ang": 1.4, "binding_energy_eV": {"r²SCAN": 683.78, "RPBE": 683.75, "PBEsol": 683.85}, "shifts": [{"from": "free WF6's F bonded to W", "eV": {"r²SCAN": -4.6, "RPBE": -4.6, "PBEsol": -4.38}, "initial-state_part_in_r²SCAN_eV": -1.41, "final-state_part_in_r²SCAN_eV": -3.19}], "in_r²SCAN": {"bader_charge_without_and_with_the_hole_e": [-0.69, -0.05], "species'_gain_of_bader_electrons_with_the_hole": 0.43, "correction_for_the_hole's_images_already_included_eV": -0.01}}, {"line": "F 1s", "atom": "F3", "which_is": "F in F5W, bonded to W, and to Co of the surface", "atoms_like_it_with_itself": 2, "bond_lengths_ang": {"W": [2.01], "surface Co": [2.09]}, "height_over_the_clean_face's_outermost_heavy_atom_ang": 2.1, "binding_energy_eV": {"r²SCAN": 683.81, "RPBE": 683.85, "PBEsol": 683.95}, "shifts": [{"from": "free WF6's F bonded to W", "eV": {"r²SCAN": -4.57, "RPBE": -4.51, "PBEsol": -4.29}, "initial-state_part_in_r²SCAN_eV": -1.71, "final-state_part_in_r²SCAN_eV": -2.86}], "in_r²SCAN": {"bader_charge_without_and_with_the_hole_e": [-0.68, -0.03], "species'_gain_of_bader_electrons_with_the_hole": 0.67, "correction_for_the_hole's_images_already_included_eV": -0.01}}, {"line": "F 1s", "atom": "F4", "which_is": "F in F5W, bonded to W, and to Co of the surface", "atoms_like_it_with_itself": 2, "bond_lengths_ang": {"W": [1.95], "surface Co": [2.14]}, "height_over_the_clean_face's_outermost_heavy_atom_ang": 2.2, "binding_energy_eV": {"r²SCAN": 684.33, "RPBE": 684.34, "PBEsol": 684.43}, "shifts": [{"from": "free WF6's F bonded to W", "eV": {"r²SCAN": -4.05, "RPBE": -4.01, "PBEsol": -3.81}, "initial-state_part_in_r²SCAN_eV": -1.17, "final-state_part_in_r²SCAN_eV": -2.88}], "in_r²SCAN": {"bader_charge_without_and_with_the_hole_e": [-0.66, -0.02], "species'_gain_of_bader_electrons_with_the_hole": 0.68, "correction_for_the_hole's_images_already_included_eV": -0.01}}, {"line": "F 1s", "atom": "F5", "which_is": "F in F5W, bonded to W", "atoms_like_it_with_itself": 1, "bond_lengths_ang": {"W": [1.85]}, "height_over_the_clean_face's_outermost_heavy_atom_ang": 3.4, "binding_energy_eV": {"r²SCAN": 684.25, "RPBE": 684.34, "PBEsol": 684.39}, "shifts": [{"from": "free WF6's F bonded to W", "eV": {"r²SCAN": -4.13, "RPBE": -4.02, "PBEsol": -3.85}, "initial-state_part_in_r²SCAN_eV": -1.48, "final-state_part_in_r²SCAN_eV": -2.65}], "in_r²SCAN": {"bader_charge_without_and_with_the_hole_e": [-0.59, 0.03], "species'_gain_of_bader_electrons_with_the_hole": 0.83, "correction_for_the_hole's_images_already_included_eV": -0.08}}, {"line": "Co 2p3/2", "atom": "Co6", "which_is": "surface Co bonded to 9 Co, and to F of the species", "atoms_like_it_with_itself": 7, "bond_lengths_ang": {"Co": "2.41 to 2.57", "species F": [2.03]}, "height_over_the_clean_face's_outermost_heavy_atom_ang": 0.0, "doubt": "The atom has a moment, so its measured line is split by the hole's spin, and this is only about the mean of those parts.", "binding_energy_eV": {"r²SCAN": 778.32, "RPBE": 778.1, "PBEsol": 778.15}, "shifts": [{"from": "the substrate's own line", "eV": {"r²SCAN": -0.1, "RPBE": -0.19, "PBEsol": -0.2}, "initial-state_part_in_r²SCAN_eV": -0.14, "final-state_part_in_r²SCAN_eV": 0.04}], "in_r²SCAN": {"bader_charge_without_and_with_the_hole_e": [0.21, 0.07], "moment_without_and_with_the_hole_muB": [1.95, 0.6], "range_of_the_like_atoms'_initial-state_shifts_from_this_one_eV": [-0.03, 0.03], "correction_for_the_hole's_images_already_included_eV": 0.0}}, {"line": "Co 2p3/2", "atom": "Co7", "which_is": "surface Co bonded to 9 Co, and to W of the species", "atoms_like_it_with_itself": 1, "bond_lengths_ang": {"Co": "2.35 to 2.55", "species W": [2.24]}, "height_over_the_clean_face's_outermost_heavy_atom_ang": -0.1, "doubt": "The atom has a moment, so its measured line is split by the hole's spin, and this is only about the mean of those parts.", "binding_energy_eV": {"r²SCAN": 778.63, "RPBE": 778.6, "PBEsol": 778.63}, "shifts": [{"from": "the substrate's own line", "eV": {"r²SCAN": 0.21, "RPBE": 0.3, "PBEsol": 0.28}, "initial-state_part_in_r²SCAN_eV": -0.04, "final-state_part_in_r²SCAN_eV": 0.25}], "in_r²SCAN": {"bader_charge_without_and_with_the_hole_e": [-0.31, -0.34], "moment_without_and_with_the_hole_muB": [1.17, 0.23], "correction_for_the_hole's_images_already_included_eV": 0.0}}], "agreement_of_the_functionals": {"shifts_whose_sign_they_agree_on": 6, "shifts_whose_sign_they_disagree_on": 0, "other_shifts_within_0.1_eV_of_zero_in_one_or_more": 1, "their_mean_span": "0.30 eV, or 8% of the shifts' mean size"}, "clean_face's_top_atoms'_binding_energies_in_r²SCAN_eV": ["Co bonded to 9 Co, 0.0 Å deep: 778.28", "Co bonded to 12 Co, 1.9 Å deep: 778.47"], "structure": {"about": "In Å, with z along the outward normal. The atoms with lines are numbered, and the rest of the species and the slab's nearest atoms follow.", "cell_ang": [[9.853, 0.0, 0.0], [-4.927, 8.533, 0.0], [0.0, 0.0, 20.0]], "atoms": ["W1 0.00 0.00 0.00", "F2 -4.18 0.43 -0.66", "F3 -1.52 1.32 0.00", "F4 1.93 -0.23 0.08", "F5 -1.19 -0.66 1.25", "Co6 -4.17 1.90 -2.05", "Co7 -0.49 -0.30 -2.17", "F 0.78 1.78 0.08", "F 0.36 -1.98 0.04", "Co -5.42 -0.31 -2.06", "Co -2.89 -0.33 -2.04", "Co -1.68 1.87 -2.01", "Co 0.74 -2.42 -1.98", "Co 0.79 1.90 -2.05", "Co 2.04 -0.28 -2.06", "Co -1.72 0.46 -4.03", "Co -0.45 -1.72 -4.05", "Co 0.78 0.45 -4.02", "Co -2.92 2.55 -4.01", "Co -5.38 2.56 -4.05", "Co -5.39 3.99 -2.14", "Co -2.93 4.00 -2.14", "Co -4.17 0.44 -4.01", "Co -1.72 -2.42 -2.14", "Co -6.63 1.89 -2.15", "Co -4.16 -2.45 -2.14", "Co -2.93 -1.68 -4.04", "Co 1.97 -1.70 -4.00", "Co 3.23 -2.43 -2.14", "Co -2.92 -4.52 -2.13", "Co -0.48 4.00 -2.14", "Co -0.47 2.55 -4.01", "Co -4.16 4.71 -4.03"]}, "run_times": ["the ground state of a slab in VASP, in PBEsol and then RPBE and then r²SCAN (71 atoms): 6,879 s on 16 vCPUs (AMD EPYC).", "a core hole of a slab in VASP, in PBEsol and then RPBE and then r²SCAN, 7 runs (71 atoms): 5,416 to 13,889 s each on 16 vCPUs (AMD EPYC, Intel Xeon)."]}